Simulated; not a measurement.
{"formula": "Zr3GeO8", "space_group": "I-42m", "property": "point defect", "of": {"defect": "N on O's site", "site": ["O", "8i", 0.2132, 0.2132, 0.4113]}, "method": {"name": "HSE06 supercell at one k-point, with the atoms relaxed from where r²SCAN left them after a search in PBEsol, and corrected for its size, with r²SCAN's changes of energy in a larger supercell of 144 atoms", "program": "VASP 6.6.1, with our DFT code for the band gap and the permittivities, and pydefect 0.10.1 for the correction", "known_error": "Only two deep acceptors' levels were checked, which were 0.06 and 0.13 eV deeper than measured; those tests had no larger supercell and no relaxation in the hybrid."}, "notes": ["The remaining notes are on the crystal's structure and ground state.", "The gap in r²SCAN is typically 20 to 30% too narrow, by our tests."], "caution": "Some of these results are doubtful; see the notes after them.", "values": {"host_band_gap_eV": 5.72, "stable_charges": [3, 2, 1, -1], "further_charges_may_be_stable": true, "transition_levels": [{"charges": "+3/+2", "above_valence_band_eV": 1.49, "below_conduction_band_eV": 4.24}, {"charges": "+2/+1", "above_valence_band_eV": 1.54, "below_conduction_band_eV": 4.19}, {"charges": "+1/-1", "above_valence_band_eV": 2.04, "below_conduction_band_eV": 3.68}]}, "structure": {"cell": {"a": 5.015, "c": 10.493}, "sites": [["Zr", "2a", 0, 0, 0], ["Zr", "4d", 0, 0.5, 0.25], ["Ge", "2b", 0, 0, 0.5], ["O", "8i", 0.1961, 0.1961, 0.1598], ["O", "8i", 0.2132, 0.2132, 0.4113]], "relaxed_in": "r²SCAN", "starting_structure": "a measured one from the Crystallography Open Database"}, "ground_state": {"method": "r²SCAN", "program": "our DFT code", "energy_above_hull_meV_per_atom": 2, "magnetic_order": "none"}, "notes_on_the_results": {"notes": ["Charges from +3 to −1 were calculated, in a supercell of 60 atoms whose images lie 9.5 Å apart. There, at one mean-value k-point, away from Γ, VASP relaxed 61 defect structures with PBEsol, and then, with r²SCAN, the best at each charge that the defect held. A relaxation stops, often at its first step in the second functional, once it is predicted to gain under 4 meV more in the first or 8 meV in the second, and that gain is counted. One that runs out of steps may have up to 50 meV left. The size correction (after Kumagai and Oba) uses a static permittivity of 16 to 27 by axis. Each of two sites of O had its own search through the charges. The numbers here are for the site O2, on which the defect costs least in r²SCAN, to within 0.05 eV, at a charge of +1.", "VASP then relaxed the perfect cell and five of the defect's structures in HSE06, on the same lattice. The perfect cell's atoms hardly moved. The valence-band top is the perfect cell's highest level, moved by r²SCAN's step from its k-point to the true top, and the gap of 5.7 eV is HSE06's by our DFT code.", "With r²SCAN, VASP also relaxed the states that are stable or nearly so in a larger supercell, of 144 atoms whose images lie 11.9 Å apart, and corrected them likewise. That changed their energies by +0.05 eV at +3, +0.07 eV at +2, −0.06 eV at +1, 0.00 eV at 0 and −0.01 eV at −1. HSE06 wasn't run in that cell, and its energies at those charges are given the same changes. A still larger cell might move a level by up to as much again, either way.", "As the Fermi level rises through the gap, the defect's charge goes from +3 to +2, then +1, then −1. (+3/+2) lies 1.49 eV above the valence-band top and 4.24 eV below the conduction-band bottom. (+2/+1) lies 1.54 eV above the valence-band top and 4.19 eV below the conduction-band bottom. (+1/−1) lies 2.04 eV above the valence-band top and 3.68 eV below the conduction-band bottom. It takes more than one electron at once (negative U), and there the charge 0 lies 0.32 eV higher.", "Counting from the valence-band top, the study from r²SCAN's energies, in the same gap, has (+3/+2) at 1.23 eV; (+2/+1) at 1.55 eV; (+1/−1) at 1.92 eV.", "At a charge of −1, it has 1 Ge at 1.80 Å and 3 Zr at 2.15 to 2.32 Å, where O had 1 Ge at 1.77 Å and 3 Zr at 2.24 to 2.47 Å. At a charge of +1, it has 1 O at 1.46 Å, 1 Ge at 1.85 Å and 3 Zr at 2.29 to 2.52 Å, where O had 1 Ge at 1.77 Å and 3 Zr at 2.24 to 2.47 Å, and one O atom has moved 1.1 Å towards the defect's site. At a charge of +2, with one unpaired electron and 73% of the atoms' spin on one N, it has 1 O at 1.39 Å, 1 Ge at 1.96 Å and 1 Zr at 2.28 Å, where O had 1 Ge at 1.77 Å and 3 Zr at 2.24 to 2.47 Å, and lies 1.0 Å off the site. At a charge of +3, it has 2 O at 1.38 to 1.45 Å and 1 Ge at 1.90 Å, where O had 1 Ge at 1.77 Å and 3 Zr at 2.24 to 2.47 Å, and lies 1.4 Å off the site.", "The defect's own relaxation in HSE06 gained 0.02 eV at +3, 0.02 eV at +2, 0.01 eV at +1, 0.01 eV at 0 and 0.00 eV at −1.", "The following capture's numbers are only for information, and aren't settled, since one of its two states isn't counted as stable. At a charge of 0 the defect can capture an electron from the conduction-band bottom, which frees 4.00 eV. The atoms then move, by 2.9 amu^½ Å in mass-weighted distance, and give 1.33 eV to phonons, so the emission peaks at 2.67 eV. Of that relaxation, 0.39 eV is the correction for the cell's size, mostly for the ions' polarisation beyond it. The motion and its forces are only those within the cell. By the forces that set off that motion, the phonons' mean energy is 51 meV, and so the Huang–Rhys factor is 26. That makes the band 0.62 eV wide at half its height in the cold, and 0.71 eV at 300 K. The two states' parabolas cross 1.3 eV up, which is the classical barrier to capture without light. Any error in HSE06's gap passes into these energies. This capture is at the level (0/−1), 1.72 eV above the valence-band top and 4.00 eV below the conduction-band bottom. That isn't among the levels above, since the state at a charge of 0 misses being stable by 0.32 eV where it comes nearest. In that state, with one unpaired electron and 73% of the atoms' spin on one N, it has 1 Ge at 1.83 Å and 3 Zr at 2.25 to 2.70 Å, where O had 1 Ge at 1.77 Å and 3 Zr at 2.24 to 2.47 Å.", "The levels on the other site are only for information, and are from r²SCAN's energies in the first supercell, counted from HSE06's valence-band top. On O1 it costs 0.64 eV more in mid-gap, and has (+3/+2) at 1.28 eV; (+2/+1) at 1.49 eV; (+1/0) at 1.70 eV; (0/−1) at 2.12 eV.", "No charge more positive than +3 was calculated, though it may reach one, so a level may be missing. Only the nearest neighbours are listed, so longer bonds may be left out. An element's sites are numbered in the order in which the structure lists them.", "The charge +2 is stable by only 0.03 eV, which is within this method's error, so it may not be stable at all. HSE06 often makes so wide a gap too narrow, by a few tenths of an eV or, in the widest, by over 2 eV, so levels may lie further from one edge or both than is given, and one just inside the true gap may be missed."]}, "run_times": {"this_property": ["Our DFT code, r²SCAN single point (12 atoms, 75 k-points): 4 s on 4 vCPUs (AMD EPYC 9R45).", "Our DFT code, HSE06 single point with band energies (12 atoms, 75 k-points, bands at 6 k-points): 53 s on 16 vCPUs (AMD EPYC).", "Our DFT code, r²SCAN single point with band energies (12 atoms, 147 k-points, bands at 4 k-points): 10 s on 4 vCPUs (Intel Xeon 6975P-C).", "Our DFT code, r²SCAN DFPT Γ-point phonons, permittivity and Born charges with their ground state (12 atoms, 75 k-points, 75-point k-mesh for the density and further k-points of its own for the field's response): 77 s on 4 vCPUs (Intel Xeon Platinum 8488C).", "pydefect, finite-size charge corrections, 71 runs: 2 s each on 4 vCPUs, summing to 2.4 min.", "Its runs, timed or not, include those on the perfect crystal, and the semilocal search for the defect's structures."]}}